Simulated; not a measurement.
{"formula": "Sc4RhGa3", "space_group": "P4/mmm", "property": "relaxed structure and formation energy", "method": {"name": "r²SCAN", "program": "dft", "known_error": "On alloys and other crystals with few anions or none in our tests, it missed measured formation enthalpies by 0.05 eV per atom and volumes by 1.5% on average. Its competing phases and elements may have used any of our builds. Put on one zero, their energies agreed within 0.13 meV per atom in nine of ten, but about one magnetic run in fifty ended in another state."}, "notes": ["A learned potential took the relaxation's first steps, and DFT finished it. No distortion of lower symmetry was looked for, except any that an order of spins or orbitals brings, so the crystal may be unstable against one.", "The hull is built from a list of measured and predicted phases of these elements, in the same method. Most of those were relaxed by a learned potential and then loosely by DFT, which in a few left the potential's cell as it was.", "In our tests the cohesive energies of 22 transition metals missed by 0.4 eV per atom on average, and a compound carries its elements' errors in proportion.", "The states at the Fermi level are averaged over about 0.1 eV.", "A label such as Sc1 counts that element's sites, in the structure's order.", "The formation energy is relative to hcp Sc (ferromagnetic in r²SCAN, unlike the real metal; the moments lower that metal by about 40 meV per Sc atom), fcc Rh and α-Ga.", "Our list of phases has no other structure of this formula, so none was compared."], "values": {"formation_energy_eV_per_atom": -0.749, "energy_above_hull_meV_per_atom": 32, "cohesive_energy_eV_per_atom": 4.51, "band_gap_eV": 0.0, "states_at_fermi_level_per_eV_per_atom": 0.44, "unenhanced_sommerfeld_coefficient_mJ_per_K2_per_mol_of_atoms": 1.05, "density_g_per_cm3": 5.63, "volume_Å3_per_atom": 18.13, "magnetic_order": "none", "dimensions_of_bonding": 3, "is_polar": false, "nearest_neighbours_Å": {"Sc–Rh": 2.8, "Sc–Ga": 2.87}, "neighbours": {"Sc1": "4 Rh at 2.80 Å, 4 Ga at 2.87 Å and 6 Sc (1 at 3.08, 4 at 3.31 and 1 at 3.37 Å)", "Sc2": "8 Ga at 2.90 Å and 6 Sc (4 at 3.31, 1 at 3.37 and 1 at 3.41 Å)", "Rh": "8 Sc at 2.80 Å and 2 Ga at 3.21 Å", "Ga1": "8 Sc at 2.90 Å and 4 Ga at 3.31 Å", "Ga2": "8 Sc (4 at 2.87 and 4 at 2.90 Å), 1 Rh at 3.21 Å and 4 Ga at 3.31 Å"}, "shortest_distances_of_other_pairs_Å": {"Rh–Rh": 3.31}, "lowest_mixture_of_other_formulas": [{"formula": "ScGa", "space_group": "Cmcm", "share_of_atoms": 0.75, "formation_energy_eV_per_atom": -0.683, "structure_is_from": "the Materials Project"}, {"formula": "ScRh", "space_group": "Pm-3m", "share_of_atoms": 0.25, "formation_energy_eV_per_atom": -1.075, "structure_is_from": "the Materials Project"}], "energy_above_that_mixture_meV_per_atom": 32}, "structure": {"cell": {"a": 3.31, "c": 13.241}, "sites": [["Sc", "2g", 0, 0, 0.1164], ["Sc", "2g", 0, 0, 0.3712], ["Rh", "1c", 0.5, 0.5, 0], ["Ga", "1d", 0.5, 0.5, 0.5], ["Ga", "2h", 0.5, 0.5, 0.2423]], "relaxed_in": "r²SCAN", "before_relaxation": {"source": "a calculated one from the Alexandria database", "space_group": "P4/mmm", "cell": {"a": 3.31, "c": 13.456}, "sites": [["Sc", "2g", 0, 0, 0.115], ["Sc", "2g", 0, 0, 0.3705], ["Rh", "1c", 0.5, 0.5, 0], ["Ga", "1d", 0.5, 0.5, 0.5], ["Ga", "2h", 0.5, 0.5, 0.242]]}}, "notes_on_the_results": {"notes": ["The relaxed crystal is itself among the listed phases, one from Alexandria.", "No lower state came from starting with parallel or opposed spins."]}, "run_times": {"relaxation_and_ground_state": ["The learned potential PET-MAD, first guess at the structure, which DFT may not use (8 atoms): 17 s on 4 vCPUs (AMD EPYC).", "r²SCAN single point, 9 runs: from 8 s (8 atoms, 256 k-points, light settings) to 34 s (16 atoms, 128 k-points, spin-polarised, light settings) on 4 vCPUs (AMD EPYC), summing to 2.6 min.", "r²SCAN single point (16 atoms, 128 k-points, spin-polarised, light settings): 13 s on 16 vCPUs (AMD EPYC).", "r²SCAN relaxation (8 atoms, 256 k-points, 5 steps): 17 s on 4 vCPUs (AMD EPYC).", "r²SCAN single point with band energies (8 atoms, 288 k-points, bands at 169 k-points): 20 s on 4 vCPUs (AMD EPYC).", "Together these used 17 vCPU-minutes."]}}